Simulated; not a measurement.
{"formula": "NaBH4", "space_group": "P4_2/nmc", "property": "point defect", "of": {"defect": "Si on B's site"}, "method": {"name": "HSE06 supercell at one k-point, with the atoms held where r²SCAN left them after a search in PBEsol, and corrected for its size", "program": "VASP 6.6.1, with our DFT code for the band gap and the permittivities, and pydefect 0.10.1 for the correction"}, "notes": ["Charges from +1 to −1 were calculated, in a supercell of 96 atoms whose images lie 10.4 Å apart. There, at one mean-value k-point, away from Γ, VASP relaxed twelve defect structures with PBEsol, and then, with r²SCAN, the best at each charge that the defect held. A relaxation stops, often at its first step in the second functional, once it is predicted to gain under 4 meV more in the first or 8 meV in the second, and that gain is counted. One that runs out of steps may have up to 50 meV left. The size correction (after Kumagai and Oba) uses a static permittivity of 4.9 to 7.6 by axis.", "Only the nearest neighbours are listed, so longer bonds may be left out.", "The remaining notes are on the crystal's structure and ground state.", "The gap in r²SCAN is typically 20 to 30% too narrow, by our tests."], "caution": "Some of these results are doubtful; see the notes after them.", "structure": {"origin_choice": 2, "cell": {"a": 4.294, "c": 5.802}, "sites": [["Na", "2a", 0.75, 0.25, 0.75], ["B", "2b", 0.75, 0.25, 0.25], ["H", "8g", 0.25, 0.5175, 0.6295]], "relaxed_in": "r²SCAN", "starting_structure": "a calculated one from the Materials Project"}, "values": {"host_band_gap_eV": 7.62, "stable_charges": [1, -1], "further_charges_may_be_stable": true, "transition_levels": [{"charges": "+1/-1", "above_valence_band_eV": 5.2, "below_conduction_band_eV": 2.42}]}, "ground_state": {"method": "r²SCAN", "program": "our DFT code", "energy_above_hull_meV_per_atom": 0, "magnetic_order": "none"}, "notes_on_the_results": {"notes": ["VASP then ran HSE06 on three of the defect's structures and on the perfect cell, with the atoms held. Those are the states that were stable in r²SCAN or might become so, and the hybrid hasn't tested any other charge. The valence-band top is the perfect cell's highest level, moved by r²SCAN's step from its k-point to the true top, and the gap of 7.6 eV is HSE06's by our DFT code.", "As the Fermi level rises through the gap, the defect's charge goes from +1 to −1. (+1/−1) lies 5.20 eV above the valence-band top and 2.42 eV below the conduction-band bottom. It takes more than one electron at once, but there the charge 0 lies 0.07 eV higher, so near that a negative U isn't shown.", "Counting from the valence-band top, the study from r²SCAN's energies, in the same gap, has (+1/−1) at 5.16 eV.", "At a charge of +1, it has 4 H at 1.47 Å, where B had 4 H at 1.22 Å. At a charge of −1, it has 4 H at 1.52 to 1.68 Å, where B had 4 H at 1.22 Å, and 2 H atoms have moved 1.2 Å off their sites.", "At a charge of −1 at least one starting structure didn't settle, or rearranged the whole cell, and is left out.", "HSE06 often makes so wide a gap too narrow, by a few tenths of an eV or, in the widest, by over 2 eV, so levels may lie further from one edge or both than is given, and one just inside the true gap may be missed."], "on_the_method": {"known_error": "Twenty donors' levels were 0.13 eV from measured ones on average, but the eight deeper than 0.1 eV were 0.3 off and the worst 1.2."}}, "run_times": {"this_property": ["Our DFT code, r²SCAN single point, 2 runs (12 atoms): 5 s (96 k-points) and 5 s (360 k-points) on 4 vCPUs (Intel Xeon).", "Our DFT code, HSE06 single point with band energies (12 atoms, 54 k-points, bands at 4 k-points): 10 s on 16 vCPUs (AMD EPYC).", "Our DFT code, r²SCAN single point with band energies (12 atoms, 245 k-points, bands at 4 k-points): 4 s on 4 vCPUs (AMD EPYC).", "Our DFT code, r²SCAN DFPT Γ-point phonons, permittivity and Born charges with their ground state (12 atoms, 96 k-points, further k-points of its own for the field's response): 17 s on 4 vCPUs (Intel Xeon Platinum 8488C).", "pydefect, finite-size charge corrections, 12 runs: 2 to 3 s each on 4 vCPUs, summing to 30 s.", "Its runs, timed or not, include those on the perfect crystal, and the semilocal search for the defect's structures."]}}